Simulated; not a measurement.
{"what": "Modifying a surface, as before an etch: added N, on bare Ru(0001)", "coverage": "4 N atoms in the cell, which is 5.3 per nm², or 1/3 for each (1×1) cell of the unreconstructed face", "series": "The coverage changes, through 1, 3, 4, 6, 9 and 12 in the cell.", "method": "Plane-wave PAW DFT in our DFT code, with a smooth cutoff centred on 570 eV, a shifted 4×4 mesh, a dipole correction, and Gaussian smearing of 0.2 eV, extrapolated to zero. Slabs and gases were relaxed in r²SCAN+rVV10. RPBE and rev-vdW-DF2 are single points on the r²SCAN+rVV10 structures and lattice, and of those only rev-vdW-DF2 has dispersion. The cell keeps the untreated lattice, so a modified layer can be strained. Energies have no zero-point, thermal or spin–orbit terms, and none is a barrier. Each slab's energy had a search for lower electronic states, spin-polarised ones included. Each gas is the lowest of a few shapes, in each functional's own lowest spin, which needn't be the measured ground state.", "starting_surface": "Ru₆₀, over 75.6 Å². The slab was cut from the bulk crystal, with 5 atomic layers. The lowest 2 are held at the bulk's places.", "search": "Basin hopping with short anneals, on the learned potentials PET-MAD-XS and PET-MAD-S (1.6), which have no spin, tried 8,608 structures, with the added atoms on the surface, in its bonds and beneath it. The lowest structures with other added elements were also tried here, first on a learned potential. The surface's own atoms could move, but none was added or lost. A structure didn't count if a molecule had come off, if two like added atoms had bonded, if one lay among the held atoms, or if it stood over 6 Å above the starting top. DFT calculated 16 of them and relaxed 4, with PET-MAD-S choosing the optimiser's steps. DFT ranked them without spin, apart from the few that had a search for lower states. The lowest in this cell needn't be the real surface's form, nor one that it can reach.", "known_errors": "This kind's check against measurements passed for structures, and missed for energies and levels. In r²SCAN+rVV10, 25 bond lengths of adatoms on metals, Si and Ge were off by a mean 1.3% (0.03 Å), and the commonest site was right in all 30 layers, though for I on Ni(100) the lowest structure was a rebuilt one, and not the measured overlayer. It overbound H, O, Cl and I on metals by a mean 12% of the bond to the free atom (0.41 eV in 14 cases, against a mark of 8%), and by 28% in the four with a halogen. On those 14, rev-vdW-DF2 erred by 12% and RPBE by 5%. They take the lowest calculated coverage, which can be below the measured one. In r²SCAN+rVV10, eight changes of a work function, ionisation energy or electron affinity were off by a mean 38% (0.51 eV, against a mark of 25%), and 11 of 12 measured signs were right. The largest error was 87% (2.6 eV), for O on diamond, where the search found a rebuilt layer that the real surface needn't have. Against nine measured enthalpies of reactions among main-group gases, the bare electronic energies were off by a mean 2% (0.16 eV) in r²SCAN+rVV10, 8% in RPBE, 5% in rev-vdW-DF2 and 2% in HSE06. Against four of tungsten's fluorides, which also lack spin–orbit coupling, r²SCAN+rVV10 overbound by a mean 7% (0.9 eV). Removal energies haven't been checked against measurements, and aren't etch rates. They can jump by several eV between coverages, with how well the hole heals. Of about 1,600 whose remaining atoms another calculation also reached, a fifth were over 10% lower with the rest in its lowest known form. RPBE's removal energies can be far below the others'. In one test each on Si, TiN and HfO₂, relaxing the slabs in RPBE at its own volume raised them by 1, 5 and 19% (up to 0.65 eV), which closed under a fifth of that difference. A second search, twice as hard and from another seed, ended over 0.05 eV a cell above or below the first in 3 of 78 plain overlayers, and in 33 of 76 rebuilt layers. Those 33 differed by a median 3% of the mean reaction energy (0.04 eV), and four by over 10%. On the same structures and one k-point, VASP differed from our DFT code by a mean 0.7% in both 173 reaction energies (0.01 eV) and 100 removal energies (0.03 eV). We relaxed two coverages of N on this face again in r²SCAN+rVV10, on a slab with two more free layers. That raised their mean energies from N₂ by 7 and 18% (0.10 and 0.03 eV), and moved their changes of the work function by under 10%.", "lowest_structure_in_r²SCAN+rVV10": "The added atoms lie on the surface, and break none of its back bonds.", "reaction_energies_eV (negative is downhill)": [{"reaction": "1/2 N₂(g) → N(surface)", "mean_from_the_starting_surface": {"r²SCAN+rVV10": -1.05, "RPBE": -0.46, "rev-vdW-DF2": -0.93}, "methods_on_its_sign": "they agree", "mean_from_3_to_4_in_the_cell": {"r²SCAN+rVV10": -0.48, "RPBE": 0.06, "rev-vdW-DF2": -0.41}}, {"reaction": "N(g) → N(surface)", "mean_from_the_starting_surface": {"r²SCAN+rVV10": -5.85, "RPBE": -5.51, "rev-vdW-DF2": -6.08}, "methods_on_its_sign": "they agree"}, {"reaction": "NH₃(g) → N(surface) + 3/2 H₂(g)", "mean_from_the_starting_surface": {"r²SCAN+rVV10": -0.06, "RPBE": 0.35, "rev-vdW-DF2": -0.09}, "methods_on_its_sign": "they disagree, though the two with dispersion agree"}], "taking_off_an_atom": {"about": "The energy to take one atom of the surface into the gas, alone or with ligands from within 5 Å. PET-MAD-S ranked up to 12 unlike atoms that have enough within that reach, mostly with only their own and the nearest others, and DFT relaxed what the easiest of those left behind. That had no further search, so each value is an upper bound on its reaction's energy in this cell. A lone atom was taken from a modified site. Bonds and moves are net changes, since a like atom can drop into the hole. Only these products were tried.", "from_this_surface": [{"leaves_as": "Ru(g)", "its_unpaired_electrons_in_r²SCAN+rVV10": 4, "energy_eV": {"r²SCAN+rVV10": 8.59, "RPBE": 7.5, "rev-vdW-DF2": 8.94}, "methods_on_the_sign": "they agree", "bonds_cut": {"Ru–Ru": 9, "Ru–N": 1}, "atoms_tried": 1, "largest_move_of_the_rest_Å": 0.22}], "from_the_starting_surface": [{"leaves_as": "Ru(g)", "its_unpaired_electrons_in_r²SCAN+rVV10": 4, "energy_eV": {"r²SCAN+rVV10": 8.33, "RPBE": 7.4, "rev-vdW-DF2": 8.71}, "methods_on_the_sign": "they agree", "bonds_cut": {"Ru–Ru": 9}, "atoms_tried": 1, "largest_move_of_the_rest_Å": 0.05}]}, "the_modified_layer": {"about": "All in r²SCAN+rVV10, as means over each group. For the surface's own atoms, two numbers are the values before and after the modification. Bonds are judged by distance. A back bond joins two of the starting surface's atoms, other than H and terminal groups, and counts as broken once it's 25% longer or another atom has gone into it. ICOHP (more negative for a stronger covalent bond, and not a bond energy) and the bond order ICOBI come from our DFT code's own, still provisional projection, and compare only between bonds of the same elements. Bader's charges are left out where their basins are in doubt. Löwdin's depend on the projection, and show only trends.", "added_atoms": [{"atoms": "4 N, bonded to 3 Ru, in an hcp hollow", "height_over_those_Å": 1.06, "Bader_charge_e": -0.88, "Löwdin_charge_e": -0.58, "N–Ru": {"length_Å": 1.904, "ICOHP_eV": -5.2, "ICOBI": 0.77}}], "lowest_and_highest_added_atom_over_the_starting_top_Å": [1.11, 1.11], "mean_distance_to_the_nearest_like_added_atom_Å": {"N": 4.67}, "the_surface's_atoms": [{"atoms": "12 Ru, bonded to 1 N of the added atoms", "rise_Å": 0.05, "Bader_charge_e": [-0.06, 0.26], "change_of_Löwdin_charge_e": 0.21, "back_bonds_an_atom": {"before": 9.0, "kept": 9.0}, "kept_back_bonds": {"to": "Ru", "length_Å": [2.656, 2.668], "ICOHP_eV": [-1.57, -1.38], "ICOBI": [0.358, 0.299]}}], "broken_back_bonds_in_the_cell": 0}, "levels_eV": {"work_function_before_and_after": {"r²SCAN+rVV10": [5.08, 5.5], "RPBE": [4.8, 5.22], "rev-vdW-DF2": [5.23, 5.64]}, "its_change": {"r²SCAN+rVV10": 0.42, "RPBE": 0.42, "rev-vdW-DF2": 0.41}}, "other_structures": {"others_that_r²SCAN+rVV10_relaxed_to_within_0.01_to_0.2_eV_a_cell": 2, "some_with_other_sites_or_bonds (which needn't be the next lowest)": [{"r²SCAN+rVV10_energy_above_this_one_eV_a_cell": 0.74, "added_atoms": "4 N bonded to 3 Ru. Broken bonds of the surface's own: 24. New ones: 24."}]}, "structure": {"about": "Relaxed in r²SCAN+rVV10, in Cartesian Å, and without its 36 deepest atoms.", "cell": [[9.343, 0.0, 0.0], [-4.671, 8.091, 0.0], [0.0, 0.0, 28.0]], "added": ["N -0.78 6.74 11.55", "N 1.56 2.70 11.55", "N 6.23 2.70 11.55", "N 3.89 6.74 11.55"], "others": ["Ru -1.57 5.37 10.50", "Ru 0.77 1.33 10.50", "Ru 3.10 5.37 10.50", "Ru 5.44 1.33 10.50", "Ru 0.80 6.74 10.50", "Ru -3.87 6.74 10.50", "Ru -1.53 2.70 10.50", "Ru 3.10 0.02 10.49", "Ru 0.77 4.07 10.49", "Ru 3.14 2.70 10.49", "Ru 7.77 0.02 10.49", "Ru 5.44 4.07 10.49", "Ru -0.78 4.05 8.42", "Ru 1.56 0.00 8.42", "Ru 1.56 5.39 8.42", "Ru 3.89 1.35 8.42", "Ru 3.89 4.05 8.42", "Ru 6.23 0.00 8.42", "Ru -3.11 5.39 8.42", "Ru -0.78 1.35 8.42", "Ru -0.78 6.74 8.36", "Ru 1.56 2.70 8.36", "Ru 3.89 6.74 8.36", "Ru 6.23 2.70 8.36"]}, "second_search": {"method": "A random sample of series was searched again, twice as hard and from another seed, with the same DFT. The rest of this record is the first search's.", "lowest_structure_in_r²SCAN+rVV10": "The added atoms lie on the surface, and break none of its back bonds.", "mean_energy_of 1/2 N₂(g) → N(surface), eV": {"r²SCAN+rVV10": -1.05, "RPBE": -0.46, "rev-vdW-DF2": -0.93}, "change_of_the_work_function_eV": {"r²SCAN+rVV10": 0.42, "RPBE": 0.42, "rev-vdW-DF2": 0.41}}, "run_times": ["r²SCAN+rVV10 relaxation of the starting surface in our DFT code, with other functionals' single points (60 atoms): 1,466 s on 16 vCPUs (AMD EPYC).", "r²SCAN+rVV10 relaxations of a gas in our DFT code, with other functionals' single points, 5 runs (1 to 4 atoms): 29 to 407 s each on 8 vCPUs (AMD EPYC, Intel Xeon).", "relaxations with the treatment undone, on the learned potential PET-MAD-S (1.6): 31 s on 32 vCPUs (Intel Xeon).", "r²SCAN+rVV10 relaxations of the surfaces that products leave behind, in our DFT code, with other functionals' single points, 2 runs (59 to 63 atoms): 719 to 1,084 s each on 32 vCPUs (AMD EPYC).", "basin hopping on the learned potentials PET-MAD-XS and PET-MAD-S (1.6), 4 runs (64 atoms): 713 to 1,904 s each on 16 vCPUs (AMD EPYC).", "r²SCAN+rVV10 relaxations of a coverage's candidates in our DFT code, with other functionals' single points, 2 runs (64 atoms): 2,568 to 2,673 s each on 32 vCPUs (AMD EPYC).", "relaxations with a learned potential, and not DFT (64 atoms): 1 s on one shared H100."]}